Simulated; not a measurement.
{"formula": "Tb3CuSiSe7", "space_group": "P6_3", "property": "point defect", "of": {"defect": "P on Si's site"}, "method": {"name": "HSE06 supercell at one k-point, with the atoms held where r²SCAN left them after a search in PBEsol, and corrected for its size", "program": "VASP 6.6.1, with our DFT code for the band gap and the permittivities, and pydefect 0.10.1 for the correction"}, "notes": ["Charges from +1 to −1 were calculated, in a supercell of 48 atoms whose images lie 10.3 Å apart. There, at one mean-value k-point, away from Γ, VASP relaxed eleven defect structures with PBEsol, and then, with r²SCAN, the best at each charge that the defect held. A relaxation stops, often at its first step in the second functional, once it is predicted to gain under 4 meV more in the first or 8 meV in the second, and that gain is counted. One that runs out of steps may have up to 50 meV left. The size correction (after Kumagai and Oba) uses a static permittivity of 15.8 to 17.4 by axis.", "Only the nearest neighbours are listed, so longer bonds may be left out.", "The remaining notes are on the crystal's structure and ground state.", "Tb is calculated as trivalent, with its 4f electrons held in the core, so their moment and levels are left out. Its PAW file is pslibrary's, regenerated with an added f projector that was set by agreement with VASP.", "r²SCAN puts Cu's and Ag's filled d levels too high, so such a compound's gap is typically 0.6 to 1.1 eV too narrow, and can close."], "values": {"host_band_gap_eV": 2.35, "stable_charges": [1, -1], "further_charges_may_be_stable": true, "transition_levels": [{"charges": "+1/-1", "above_valence_band_eV": 1.74, "below_conduction_band_eV": 0.62}]}, "structure": {"cell": {"a": 10.329, "c": 6.017}, "sites": [["Tb", "6c", 0.1328, 0.3562, 0], ["Cu", "2a", 0, 0, 0.452], ["Si", "2b", "1/3", "2/3", 0.5903], ["Se", "2b", "1/3", "2/3", 0.2162], ["Se", "6c", 0.0985, 0.2595, 0.468], ["Se", "6c", 0.1017, 0.5794, 0.7425]], "relaxed_in": "r²SCAN", "starting_structure": "a calculated one from the Materials Project"}, "ground_state": {"method": "r²SCAN", "program": "our DFT code", "energy_above_hull_meV_per_atom": 0, "magnetic_order_without_4f_moments": "none"}, "notes_on_the_results": {"notes": ["VASP then ran HSE06 on three of the defect's structures and on the perfect cell, with the atoms held. Those are the states that were stable in r²SCAN or might become so, and the hybrid hasn't tested any other charge. The valence-band top is the perfect cell's highest level, moved by r²SCAN's step from its k-point to the true top, and the gap of 2.4 eV is HSE06's by our DFT code. The 4f electrons of Tb are held in the core, so any band edge, level or trapping that they would bring is left out.", "As the Fermi level rises through the gap, the defect's charge goes from +1 to −1. (+1/−1) lies 1.74 eV above the valence-band top and 0.62 eV below the conduction-band bottom. It takes more than one electron at once, but there the charge 0 lies 0.00 eV higher, so near that a negative U isn't shown.", "Counting from the valence-band top, the study from r²SCAN's energies, in the same gap, has (+1/0) at 1.63 eV; (0/−1) at 1.70 eV.", "At a charge of +1, it has 4 Se at 2.22 to 2.25 Å, where Si had 4 Se at 2.25 to 2.28 Å. At a charge of −1, it has 4 Se at 2.40 to 2.46 Å, where Si had 4 Se at 2.25 to 2.28 Å."], "on_the_method": {"known_error": "Twenty donors' levels were 0.13 eV from measured ones on average, but the eight deeper than 0.1 eV were 0.3 off and the worst 1.2."}}, "run_times": {"this_property": ["Our DFT code, r²SCAN single point (24 atoms, 36 k-points): 37 s on 4 vCPUs (Intel Xeon).", "Our DFT code, HSE06 single point with band energies (24 atoms, 36 k-points, bands at 2 k-points): 7.5 min on 32 vCPUs (Intel Xeon).", "Our DFT code, r²SCAN single point with band energies (24 atoms, 45 k-points, bands at 4 k-points): 41 s on 4 vCPUs (Intel Xeon).", "Our DFT code, r²SCAN DFPT Γ-point phonons, permittivity and Born charges with their ground state (24 atoms, 45 k-points, 288-point k-mesh for the field's response in a reduced basis): 69 min on 16 vCPUs (AMD EPYC).", "pydefect, finite-size charge corrections, 12 runs: 2 to 4 s each on 4 vCPUs, summing to 34 s.", "Its runs, timed or not, include those on the perfect crystal, and the semilocal search for the defect's structures."]}}